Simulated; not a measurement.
{"formula": "TiVF6", "space_group": "Fm-3m", "property": "refractive index and optical absorption", "method": {"name": "r²SCAN+U by independent particles, moved to HSE06's gap, without excitons, local fields, phonons or spin–orbit coupling", "program": "dft", "known_error": "We have no test on magnets, and in our tests on 54 other crystals with direct gaps over 1.2 eV, it missed the refractive index measured below the gap by 3% on average."}, "notes": ["In a magnet one shift for all transitions is crude, and those within an ion's own shell, which colour many such crystals, are missing.", "HSE06 can hold up moments and open a false gap in a compound that is really a metal, as many with one d electron or a mixed valence are.", "The onsets share the error of HSE06's gap. In our tests on 44 magnetic insulators of 3d metals, HSE06 missed the measured gap, mostly an edge of absorption, by 0.7 eV on average, and was usually too wide.", "The remaining notes are on the crystal's structure and ground state.", "In our tests on five chlorides and bromides, the gap in r²SCAN with a U was up to 1.5 eV too narrow. We have tested no fluoride, whose gap may be several eV too narrow.", "r²SCAN+U can choose the wrong magnetic order, or give one to a crystal that really has none."], "caution": "Some of these results are doubtful; see the notes after them.", "structure": {"cell": {"a": 7.827}, "sites": [["Ti", "4a", 0, 0, 0], ["V", "4b", 0.5, 0.5, 0.5], ["F", "24e", 0.2411, 0, 0]], "relaxed_in": "r²SCAN+U (U = 1.4 eV on Ti and 1 eV on V)", "starting_structure": "a guess, made by putting other elements into another crystal's structure, and relaxing or resizing it with learned potentials"}, "values": {"refractive_index_at_long_wavelengths": 2.3, "electronic_permittivity": 5.3, "refractive_index_at_589_nm": 0.2, "abbe_number": null, "onset_of_direct_absorption_at_1_per_μm_eV": 1.42, "onset_above_band_gap_eV": 0.06, "onset_of_direct_absorption_at_10_per_μm_eV": 1.44, "direct_absorption_at_589_nm_per_μm": 32, "efficiency_of_an_ideal_solar_cell_0.5_μm_thick_by_direct_absorption_percent": 24.7}, "ground_state": {"method": "r²SCAN+U", "program": "dft", "energy_above_hull_meV_per_atom": 0, "magnetic_order": "ferromagnetic", "kind_of_order_is_decided_in_this_method": false}, "notes_on_the_results": {"notes": ["Every transition is moved up by 0.62 eV, which makes the least direct gap 1.42 eV, as in HSE06. The band gap in HSE06 is 1.36 eV, and without phonons nothing is absorbed between the two.", "The transition across r²SCAN+U's least direct gap, at L, is weak: its Kane energy 2|p|²/m is 0.12 eV, as a mean over polarisations. That is summed over the 2 transitions within about 0.03 eV of the lowest. No transition at that point up to 3.0 eV higher has a mean Kane energy of 1 eV. But absorption is strong just above that gap, so the transition across the least direct gap doesn't describe the edge.", "Up to 8 eV, the mean ε₂, smoothed, has peaks of 22 at 1.5 eV and 3.4 at 7.3 eV.", "Light of 589 nm lies above the direct gap, so the index there is the real part of a complex one, which we haven't tested and which can change fast with the wavelength. The index rises by 0.0151 from 656 to 486 nm, for an Abbe number of -53.0, which doesn't count, since the crystal absorbs at or near those wavelengths.", "Sunlight (AM1.5G) offers 34.3 mA/cm² above the band gap of 1.36 eV, of which a film 500 nm thick on a mirror, with no reflection at its front, absorbs 25.4 by direct transitions. With only the radiative loss of a perfect absorber with that gap, a film's efficiency would be 24.7%.", "The remaining notes are on the crystal's structure and ground state.", "The magnetic order is undecided, since the lowest states are too close to rank with confidence."]}, "run_times": {"this_property": ["HSE06 single point (8 atoms, 4×4×4 k-mesh, spin-polarised): 11 s on 16 vCPUs (AMD EPYC).", "r²SCAN+U single point with independent-particle optics, 2 runs (8 atoms, 432 k-points, spin-polarised): 17 s (1 k-point for the optics, 22 empty bands) and 2.8 min (36 empty bands) on 4 vCPUs (AMD EPYC).", "Together these used 15 vCPU-minutes."]}}